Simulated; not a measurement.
{"formula": "La5Co2Cu2", "space_group": "Ima2", "property": "magnetic ground state among collinear orders", "method": {"name": "r²SCAN", "program": "dft", "known_error": "On metals of V to Ni other than oxides and halides in our tests, it told rightly whether a magnet has a net moment or is an antiferromagnet in 82 of 96, made strong magnets' net moments 14% too large on average, and gave moments to 13 of 22 that have no magnetic order. Its competing phases and elements may have used any of our builds. Put on one zero, their energies agreed within 0.13 meV per atom in nine of ten, but about one magnetic run in fifty ended in another state."}, "notes": ["The moments are spins alone, and a site's is that within a sphere whose radius is about 0.4 of its atom's shortest bond.", "r²SCAN puts the magnetic metals Cr, Fe and Co too low in energy beside many of their compounds, so one that has been made can seem unstable, most of all where that element is among its competing phases.", "Plain r²SCAN's moments in the antiferromagnetic metals that we tested were about right where the measured ones are large, but 1 to 2 μB too high where those are about 2 μB or less. Plain r²SCAN also gives moments, small or large, to many metals that have no magnetic order."], "caution": "Some of these results are doubtful; see the notes after them.", "values": {"magnetic_order": "antiferromagnetic", "kind_of_order_is_decided_in_this_method": false, "net_moment_μB_per_formula_unit": 0.0, "site_moments_μB": {"Co": [0.38, -0.38]}, "list_of_orders": [{"order": "the ground state's order (spins opposed in all of the Co–Co pairs at 4.85 Å)", "energy_meV_per_magnetic_atom": -0.6}, {"order": "no moments", "energy_meV_per_magnetic_atom": 0}]}, "structure": {"cell": {"a": 17.453, "b": 7.379, "c": 7.006}, "sites": [["La", "4b", 0.25, 0.1127, 0], ["La", "8c", 0.0732, 0.1778, 0.2848], ["La", "8c", 0.1421, 0.7002, 0.2117], ["Co", "8c", 0.068, 0.523, 0.4541], ["Cu", "4a", 0, 0, 0.6324], ["Cu", "4b", 0.25, 0.5026, 0.9324]], "relaxed_in": "r²SCAN", "starting_structure": "a calculated one from the Alexandria database"}, "ground_state": {"method": "r²SCAN", "program": "dft", "energy_above_hull_meV_per_atom": 118}, "notes_on_the_results": {"notes": ["By their coarse meshes of k-points, the list's energies can be several meV off.", "The magnetic order is undecided, since the lowest states are too close to rank with confidence. The values are for one of them. Spins are parallel out to 2.40 Å, and opposed in all of the Co–Co pairs at 4.85 Å and in all at 5.34 Å. DFT often gives a metal weak moments that the real one lacks, so this one's may not be real.", "This is the lowest state found from 11 collinear starts. The list's distances and energies, per Co, are from rougher runs with fewer k-points, on the structure relaxed from parallel spins. With the full k-points, and relaxed only where that promised a gain, this state lies 0.6 meV per Co below the state without moments. Relaxing this order promised next to no gain, so its structure is the one to which the parallel start relaxed."]}}